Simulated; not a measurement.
{"formula": "Cu5SnGe", "space_group": "P4/mmm", "property": "optical response and colour of a metal", "method": {"name": "r²SCAN", "program": "dft", "known_error": "In our tests on 21 metals, its reflectance near 633 nm missed the measured one by 4 percentage points in the median, but by 19 to 28 in copper, TiN and AuAl₂, and in an earlier test by 38 in VN."}, "notes": ["The spectrum is that of independent particles, without local fields or spin–orbit coupling. The free electrons' damping isn't calculated, but taken as 0.1 eV. The transitions between bands are smeared by 0.1 eV, and their lifetimes, which would smooth peaks and dips, are left out.", "A reflectance is a flat surface's at normal incidence, and the colour is that of its mirror reflection in daylight. They and ε are means over polarisations. The film is free-standing and has that mean ε, and the sunlight is AM1.5G. The sphere is far smaller than the wavelength, and a value for a range is a mean over photon energy. The dip is the lowest clear local minimum from 390 to 750 nm, and its place is only rough.", "r²SCAN puts the filled d bands of Cu too high, so any transitions from them begin too low, in a true metal by some tenths of an eV.", "The lowest plasmon is taken as the first energy at which ε₁ rises through zero with an ε₂ under 2, or under 5 if that zero is sharp. The strongest peak of energy loss can lie far higher. Over 8 eV ε₁ often grazes zero, so the plasmon can be many eV wide, and another zero could have counted. Its energy hasn't been tested against measurement.", "The remaining notes are on the crystal's structure and ground state.", "r²SCAN puts grey tin, the reference for Sn, about 0.1 eV per atom too far below white tin, the metal (against the real difference in Mehl et al., arXiv:2010.07168). So a metal's formation energy can be about 0.1 eV too high for each Sn atom, as our fit to measured intermetallics also finds, with a wide scatter. That changes its energy above the hull only where elemental Sn is a competing phase."], "structure": {"cell": {"a": 4.029, "c": 6.191}, "sites": [["Cu", "1a", 0, 0, 0], ["Cu", "4i", 0, 0.5, 0.2835], ["Sn", "1c", 0.5, 0.5, 0], ["Ge", "1b", 0, 0, 0.5]], "relaxed_in": "r²SCAN", "starting_structure": "a calculated one from the Alexandria database"}, "values": {"unscreened_plasma_energy_of_free_electrons_eV": 7.53, "least_unscreened_plasma_energy_over_polarisations_eV": 6.37, "polarisation_of_plasmon_and_onset": "across c", "lowest_plasmon_eV": 14.7, "interband_onset_eV": null, "reflectance_percent": {"450 nm": 48, "550 nm": 42, "633 nm": 58, "650 nm": 64}, "permittivity_at_633_nm": {"ε1": -4.0, "ε2": 8.2}, "dip_in_reflectance": {"wavelength_nm": 570, "reflectance_percent": 41}, "interband_ε2": {"0.5 eV": 49, "0.75 eV": 17, "1 eV": 9.7, "1.25 eV": 7.6, "1.5 eV": 6.7, "2 eV": 7.7, "3 eV": 11, "5 eV": 6.7}, "plasmonic_quality_−ε1/ε2_at_633_nm": 0.48, "colour_CIELAB": {"L*": 73, "a*": 7, "b*": -2, "C*": 7}, "sunlight_absorbed_by_an_opaque_piece_percent": 30, "daylight_through_a_10_nm_film_percent": 38, "width_of_hyperbolic_range_eV": 0.0, "absorption_of_a_small_sphere_in_water_um2_per_um3": {"400 to 700 nm": 23, "700 to 1350 nm": 3.5}, "mean_interband_ε2_from_800_to_2500_nm": 14}, "ground_state": {"method": "r²SCAN", "program": "dft", "energy_above_hull_meV_per_atom": 81, "magnetic_order": "none"}, "notes_on_the_results": {"notes": ["The free electrons' plasma energy is 7.53 eV (8.0 across c and 6.4 along c). The plasmon is given for light polarised across c, where the crystal conducts best. That polarisation's ε₁ first rises through zero at 2.16 eV, but with an ε₂ of 6.6 that is too damped to count as a plasmon. The lowest zero that is sharp, or has little loss, is the plasmon at 14.70 eV.", "Up to 8 eV, the mean ε₂ of the transitions between bands has a local peak of 15 at 3.3 eV. For light polarised across c, the ε₂ of the transitions between bands is already over 1 at 0.3 eV, the lowest energy that is looked at, so no onset is given. A clear window, in which it stays under 1 just above the plasmon, is looked for only where the plasmon lies under 5 eV.", "At 633 nm, depending on the polarisation, it reflects 61% across c and 53% along c, a contrast of 8 points.", "Between 0.5 and 5 eV, a small sphere of it in water absorbs with its most prominent peak at 2.00 eV, where its cross-section for each volume is 35 μm² per μm³ and ε is −3.8 + 4.7i for the polarisation that absorbs most. By 5 eV that cross-section has risen further, to 78. The sphere's plasmon needs ε₁ near −3.5 and a small ε₂.", "From 2.84 eV to 3.32 eV, ε₁ is negative for one polarisation and positive for another, and that is the widest of several such stretches. But to count as hyperbolic it has to be larger in size than ε₂ in both, and no such range is 0.05 eV wide. Within that stretch it comes nearest at 2.97 eV, where ε is 2.3 + 10i across c and −3.0 + 14i along c."]}, "run_times": {"this_property": ["r²SCAN single point with independent-particle optics (7 atoms, 576 k-points, 95 bands, k·p interpolation between the k-points): 86 s on 4 vCPUs (AMD EPYC)."]}}